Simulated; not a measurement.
{"reaction": "TiCp(OiPr)3 → TiCp(OH)(OiPr)2 + propene", "what": "Loss of an alkene from OiPr in (cyclopentadienyl)triisopropoxotitanium, in the gas", "ligands": {"Cp": "cyclopentadienyl", "OiPr": "isopropoxo", "OH": "hydroxo"}, "about": "Each species is calculated as one uncharged molecule in vacuum, in its lowest form found, whatever its form in a real solid, liquid or vapour. Molecules are chosen to fill series, and some have never been made.", "series": ["Loss of an alkene from OiPr in MCp(OiPr)3, in the gas", "Loss of an alkene from OiPr in Ti(OiPr)3Z, in the gas"], "method": {"program": "The DFT code, in Gaussian basis sets, with all electrons and scalar relativity (X2C).", "structures": "Shapes, conformers and spins were searched with the learned potential OrbMol-v2. The lowest few of each spin were then relaxed in PBE0-D3(BJ), which also gave the harmonic vibrations. That used x2c-TZVPPall on C and H, and the energies' basis on other atoms.", "energies": "Single points on those structures, each with a search for lower electronic states, in x2c-TZVPPall (quadruple zeta from K on) with added diffuse functions, and with no counterpoise correction. Open shells are unrestricted, and so is a singlet where that lowers it. Each species has the spin that is lowest in ωB97M-V, which is the main method. ωB97M(2) is a double hybrid.", "thermal_terms": "An ideal gas at 1 bar, of rigid rotors with PBE0-D3(BJ)'s unscaled harmonic vibrations. The entropy of modes under about 100 cm⁻¹ is damped by Grimme's formula. Only one conformer counts, so entropies and free energies of floppy molecules are rough. All the methods share these terms, and the spin–orbit shift.", "charges_and_bond_orders": "Intrinsic charges and spin populations come from the DFT code's own form of intrinsic atomic orbitals, and bond orders are Wiberg–Mayer indices in similar orbitals.", "spin_orbit_coupling": "Only degenerate radicals' first-order lowering is counted, from their PBE0 orbitals, or for a free atom from the DFT code's built-in PBE atom."}, "check_against_measurements": "This kind of step is unchecked, as the check had no such case. On 16 measured enthalpies of reductive elimination (of H2, CH4, SiH4 or a halogen, mostly from groups 13 and 14), ωB97M-V is off by a mean of 11 kJ/mol (3.7%), and passes the marks that were set beforehand.", "check_of_the_search": "Of 139 random reactions that were searched again, with 2.5 times the effort and other random starts, 0 of 263 species and 2 of 32 saddles came out over 4 kJ/mol lower. The largest fall in a barrier was 41 kJ/mol (13%). The reaction enthalpies moved by a mean of 0.1 kJ/mol (0.04%). That leaves out 1 whose repeat hadn't ended.", "products_less_reactants": {"enthalpy_at_298_K_kJ_per_mol": {"ωB97M-V": 72.4, "PBE0-D3(BJ)": 81.9, "r²SCAN-D4": 76.5, "ωB97M(2)": 77.3}, "agreement": "The 4 values agree on its sign. They span 10 kJ/mol, or 13% of ωB97M-V's.", "its_parts_kJ_per_mol": {"ωB97M-V electronic energy": 83.6, "spin–orbit shift": 0.0, "PBE0-D3(BJ) zero-point energy": -13.2, "heating to 298 K": 2.0}, "PBE0-D3(BJ)_entropy_at_298_K_J_per_mol_K": 178, "ωB97M-V_Gibbs_energy_at_1_bar_kJ_per_mol": {"298 K": 19, "500 K": -20, "700 K": -59}, "D3(BJ)_dispersion's_part_of_PBE0's_value_kJ_per_mol": 17.8}, "barrier": {"path": "One step, in the reactant's spin, in which a hydrogen moves from the alkyl group's second carbon to the ligand's donor atom, whose bond to that group breaks. No other mechanism was searched, and one may be faster.", "search": "It's the lowest found in 48 tries with the learned potential OrbMol-v2, refined in PBE0-D3(BJ). It was followed downhill to both sides in PBE0-D3(BJ) too.", "check_against_measurements": "This kind of step is unchecked, as the check had no such case. A check on 9 measured activation energies (of β-hydride elimination from alkyls of B, Al and Ga, and of the decay of SiH4, Si2H6 and GeH4) missed its marks, as only 5 gave a saddle in PBE0. With ωB97M-V added for such saddles, 9 of the same cases give one, and ωB97M-V is off by a mean of 10 kJ/mol (6.3%), and most on Si2H6, whose saddle lies under its products. Its changes between like molecules are 83% off, and too few are clear for a verdict.", "from_the_separate_reactants_to_the_saddle_without_tunnelling": {"enthalpy_at_298_K_kJ_per_mol": {"ωB97M-V": 245.1, "PBE0-D3(BJ)": 240.4, "r²SCAN-D4": 224.5, "ωB97M(2)": 240.9}, "agreement": "The 4 values agree on its sign. They span 21 kJ/mol, or 8% of ωB97M-V's.", "its_parts_kJ_per_mol": {"ωB97M-V electronic energy": 265.2, "spin–orbit shift": 0.0, "PBE0-D3(BJ) zero-point energy": -20.3, "heating to 298 K": 0.3}, "PBE0-D3(BJ)_entropy_at_298_K_J_per_mol_K": -1, "ωB97M-V_Gibbs_energy_at_1_bar_kJ_per_mol": {"298 K": 246, "500 K": 245, "700 K": 245}, "D3(BJ)_dispersion's_part_of_PBE0's_value_kJ_per_mol": -3.6}, "saddle_in_PBE0-D3(BJ)": {"imaginary_wavenumber_cm⁻¹": 1492, "breaking": [{"bond": "C–H", "length_Å": 1.267, "order": 0.49}, {"bond": "O–C", "length_Å": 2.146, "order": 0.27}], "forming": [{"bond": "O–H", "length_Å": 1.412, "order": 0.26}], "moving_hydrogen's_intrinsic_charge_e": 0.34, "centre's_intrinsic_charge_e": 1.4, "atoms_Å": "Ti 0.000 0.000 0.000; C 1.524 0.894 -1.625; C 2.280 0.483 -0.513; C 1.911 1.288 0.583; C 0.946 2.217 0.137; C 0.705 1.974 -1.225; H 1.545 0.444 -2.606; H 2.967 -0.348 -0.484; H 2.281 1.193 1.593; H 0.451 2.956 0.747; H -0.009 2.493 -1.847; C -2.857 0.749 -2.510; C -1.606 -0.104 -2.628; C -1.858 -1.365 -3.436; O -1.140 -0.449 -1.363; H -3.220 1.056 -3.493; H -2.654 1.645 -1.920; H -3.649 0.186 -2.010; H -0.837 0.487 -3.149; H -2.181 -1.124 -4.451; H -0.950 -1.966 -3.492; H -2.637 -1.966 -2.960; C -0.001 -3.212 2.425; C -0.995 -2.632 1.624; C -1.614 -3.303 0.470; O 0.551 -1.537 0.616; H 0.137 -2.829 3.429; H 0.253 -4.253 2.256; H 0.691 -2.477 1.660; H -1.424 -1.682 1.932; H -2.563 -3.728 0.824; H -1.836 -2.594 -0.327; H -0.995 -4.117 0.096; C -3.482 1.044 1.504; C -2.057 1.564 1.569; C -1.749 2.205 2.910; O -1.168 0.511 1.338; H -3.645 0.303 2.291; H -4.204 1.852 1.637; H -3.664 0.568 0.540; H -1.941 2.329 0.785; H -2.415 3.048 3.108; H -0.718 2.563 2.936; H -1.871 1.470 3.709"}}, "rates": {"method": "Transition-state theory for this one path, with no tunnelling or recrossing. It's capped where the step or its reverse would outrun the collisions of hard spheres 5 Å across. It's the forward rate alone, in the high-pressure limit, so a small molecule at a reactor's pressure can be far slower, and a surface far faster. The rates aren't checked against measurements, and an error of 10 kJ/mol changes one 8-fold at 300 °C. The methods share their entropies, whose error can be tenfold too, and isn't in the spread.", "200 °C": {"log10_of_the_rate_per_s": {"ωB97M-V": -14.1, "PBE0-D3(BJ)": -13.6, "r²SCAN-D4": -11.8, "ωB97M(2)": -13.6}, "spread_across_methods_in_powers_of_ten": 2.3, "in_ωB97M-V": {"set_by": "the saddle", "ΔH_kJ_per_mol": 246, "log10_of_the_prefactor_of_exp(−ΔH/RT)_per_s": 13.0}}, "300 °C": {"log10_of_the_rate_per_s": {"ωB97M-V": -9.3, "PBE0-D3(BJ)": -8.8, "r²SCAN-D4": -7.4, "ωB97M(2)": -8.9}, "spread_across_methods_in_powers_of_ten": 1.9, "in_ωB97M-V": {"set_by": "the saddle", "ΔH_kJ_per_mol": 246, "log10_of_the_prefactor_of_exp(−ΔH/RT)_per_s": 13.2}}, "400 °C": {"log10_of_the_rate_per_s": {"ωB97M-V": -5.9, "PBE0-D3(BJ)": -5.5, "r²SCAN-D4": -4.3, "ωB97M(2)": -5.5}, "spread_across_methods_in_powers_of_ten": 1.6, "in_ωB97M-V": {"set_by": "the saddle", "ΔH_kJ_per_mol": 246, "log10_of_the_prefactor_of_exp(−ΔH/RT)_per_s": 13.2}}}, "species": [{"species": "TiCp(OiPr)3", "name": "(cyclopentadienyl)triisopropoxotitanium", "formula": "C14H26O3Ti", "spin": "singlet", "starts_relaxed": {"by the learned potential": 52, "by DFT, until clearly higher": 2}, "in_PBE0-D3(BJ)": {"bonds_to_the_centre": [{"ligand": "Cp", "count": 1, "binds": "by 5 of its 5 possible donor atoms", "distances_Å": {"Ti–C": [2.378, 2.383, 2.387, 2.389, 2.391]}, "sum_of_those_bonds'_orders": 1.08, "ligand's_intrinsic_charge_e": -0.35}, {"ligand": "OiPr", "count": 2, "distances_Å": {"Ti–O": 1.797}, "bond_order": 0.99, "relaxed_force_constant_N_per_m": 341, "ligand's_intrinsic_charge_e": -0.34}, {"ligand": "OiPr", "count": 1, "distances_Å": {"Ti–O": 1.829}, "bond_order": 0.91, "relaxed_force_constant_N_per_m": 299, "ligand's_intrinsic_charge_e": -0.39}], "angles_degrees": {"Cp–Ti–O": [112, 116], "O–Ti–O": [103, 105]}, "centre's_charge_e": {"intrinsic": 1.43, "Bader": 2.19}, "dipole_moment_D": 1.15, "highest_filled_level_eV": -6.84, "orbital_gap_eV": 6.13, "zero_point_energy_kJ_per_mol": 996.0, "entropy_at_298_K_J_per_mol_K": 658, "strongest_harmonic_infrared_bands_[cm⁻¹,km/mol]": [[825, 201], [1012, 206], [1044, 298], [1174, 289], [1193, 308]], "atoms_Å": "Ti 0.000 0.000 0.000; C 2.107 0.670 -0.891; C 2.337 0.233 0.426; C 1.658 1.102 1.301; C 1.023 2.095 0.522; C 1.298 1.828 -0.830; H 2.456 0.187 -1.790; H 2.865 -0.663 0.711; H 1.607 1.009 2.375; H 0.395 2.889 0.895; H 0.922 2.385 -1.675; C -1.892 1.165 -3.251; C -0.766 0.182 -2.984; C -0.902 -1.082 -3.810; O -0.747 -0.146 -1.628; H -1.912 1.458 -4.303; H -1.769 2.061 -2.641; H -2.851 0.710 -2.997; H 0.189 0.663 -3.244; H -0.896 -0.850 -4.877; H -0.079 -1.767 -3.600; H -1.840 -1.588 -3.571; C -0.401 -3.506 1.916; C -0.639 -2.734 0.633; C -0.575 -3.624 -0.593; O 0.335 -1.718 0.529; H -0.453 -2.841 2.778; H -1.148 -4.293 2.040; H 0.590 -3.966 1.895; H -1.639 -2.278 0.681; H -1.330 -4.411 -0.541; H -0.746 -3.037 -1.495; H 0.410 -4.092 -0.663; C -3.190 1.637 2.074; C -1.790 1.079 2.247; C -1.713 0.060 3.368; O -1.378 0.497 1.046; H -3.887 0.829 1.840; H -3.526 2.133 2.987; H -3.215 2.357 1.256; H -1.110 1.911 2.486; H -2.005 0.505 4.321; H -0.697 -0.328 3.462; H -2.379 -0.779 3.157"}}, {"species": "TiCp(OH)(OiPr)2", "name": "(cyclopentadienyl)(hydroxo)diisopropoxotitanium", "formula": "C11H20O3Ti", "spin": "singlet", "starts_relaxed": {"by the learned potential": 48, "by DFT, until clearly higher": 2}, "in_PBE0-D3(BJ)": {"bonds_to_the_centre": [{"ligand": "Cp", "count": 1, "binds": "by 5 of its 5 possible donor atoms", "distances_Å": {"Ti–C": [2.38, 2.38, 2.383, 2.383, 2.391]}, "sum_of_those_bonds'_orders": 1.09, "ligand's_intrinsic_charge_e": -0.34}, {"ligand": "OH", "count": 1, "distances_Å": {"Ti–O": 1.85}, "bond_order": 0.9, "relaxed_force_constant_N_per_m": 303, "ligand's_intrinsic_charge_e": -0.44}, {"ligand": "OiPr", "count": 2, "distances_Å": {"Ti–O": 1.795}, "bond_order": 1.01, "relaxed_force_constant_N_per_m": 327, "ligand's_intrinsic_charge_e": -0.33}], "angles_degrees": {"Cp–Ti–O": [110, 116], "O–Ti–O": [103, 105]}, "centre's_charge_e": {"intrinsic": 1.44, "Bader": 2.19}, "dipole_moment_D": 1.01, "highest_filled_level_eV": -7.02, "orbital_gap_eV": 6.28, "zero_point_energy_kJ_per_mol": 773.4, "entropy_at_298_K_J_per_mol_K": 572, "strongest_harmonic_infrared_bands_[cm⁻¹,km/mol]": [[827, 186], [1038, 217], [1049, 231], [1170, 353], [1193, 242]], "atoms_Å": "Ti 0.000 0.000 0.000; C -2.369 0.132 -0.186; C -1.865 1.440 -0.358; C -1.270 1.838 0.853; C -1.392 0.778 1.770; C -2.078 -0.276 1.128; H -2.851 -0.468 -0.943; H -1.898 2.018 -1.269; H -0.736 2.759 1.021; H -1.001 0.761 2.776; H -2.297 -1.244 1.553; O 1.328 1.285 0.092; H 2.196 0.988 -0.191; C -0.316 -1.674 -3.779; C -0.399 -0.374 -3.004; C 0.417 0.733 -3.646; O 0.045 -0.590 -1.695; H -0.691 -1.543 -4.796; H -0.904 -2.450 -3.288; H 0.721 -2.012 -3.832; H -1.452 -0.055 -2.967; H 1.466 0.436 -3.707; H 0.358 1.647 -3.053; H 0.058 0.945 -4.655; C 1.883 -1.279 2.970; C 0.767 -1.967 2.207; C 1.004 -3.457 2.058; O 0.635 -1.393 0.938; H 1.973 -1.686 3.979; H 2.834 -1.425 2.452; H 1.696 -0.206 3.040; H -0.176 -1.816 2.755; H 1.936 -3.635 1.517; H 0.190 -3.920 1.499; H 1.073 -3.937 3.036"}}, {"species": "propene", "name": "propene", "formula": "C3H6", "smiles": "C=CC", "spin": "singlet"}], "run_times": ["search over shapes, conformers and spins, with the learned potential OrbMol-v2, 3 runs (9 to 44 atoms): 18 to 923 s each on 4 vCPUs (AMD EPYC).", "PBE0-D3(BJ) relaxations and vibrations, in the DFT code, 2 runs (35 to 44 atoms): 707 to 1,152 s each on 16 vCPUs (AMD EPYC).", "single points in four functionals, with PBE0's charges and bond orders, in the DFT code, 3 runs (35 to 44 atoms): 331 to 649 s each on 16 vCPUs (AMD EPYC).", "PBE0-D3(BJ) relaxations and vibrations, in the DFT code (9 atoms): 12 s on 4 vCPUs (AMD EPYC).", "single points in four functionals, with PBE0's charges and bond orders, in the DFT code (9 atoms): 27 s on 4 vCPUs (AMD EPYC).", "search for the saddle point, with the learned potential OrbMol-v2 (44 atoms): 2,480 s on 4 vCPUs (AMD EPYC).", "PBE0-D3(BJ) saddle search and vibrations, in the DFT code (44 atoms): 2,011 s on 16 vCPUs (AMD EPYC)."]}